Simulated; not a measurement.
{"formula": "Hf2PN", "space_group": "P6_3/mmc", "property": "relaxed structure and formation energy", "method": {"name": "r²SCAN", "program": "dft", "known_error": "On compounds other than oxides and halides in our tests, it missed measured formation enthalpies by 0.06 eV per atom and volumes by 1.6% on average. Its competing phases and elements may have used any of our builds. Put on one zero, their energies agreed within 0.13 meV per atom in nine of ten, but about one magnetic run in fifty ended in another state."}, "notes": ["A learned potential took the relaxation's first steps, and DFT finished it. No distortion of lower symmetry was looked for, except any that an order of spins or orbitals brings, so the crystal may be unstable against one.", "The values with spin–orbit coupling rest on a further run, with no atom moved. All the others leave it out.", "The hull is built from a list of measured and predicted phases of these elements, in the same method. Most of those were relaxed by a learned potential and then loosely by DFT, which in a few left the potential's cell as it was.", "In our tests the cohesive energies of 22 transition metals missed by 0.4 eV per atom on average, and a compound carries its elements' errors in proportion.", "The states at the Fermi level are averaged over about 0.1 eV.", "The formation energy is relative to hcp Hf, black P (measured enthalpies usually start from red P or else from white P, which lies higher) and N₂ molecules.", "Our list of phases has no other structure of this formula, so none was compared."], "structure": {"cell": {"a": 3.372, "c": 11.826}, "sites": [["Hf", "4f", "1/3", "2/3", 0.6024], ["P", "2c", "1/3", "2/3", 0.25], ["N", "2a", 0, 0, 0]], "relaxed_in": "r²SCAN", "before_relaxation": {"source": "a calculated one from the Open Quantum Materials Database", "space_group": "P6_3/mmc", "cell": {"a": 3.367, "c": 11.894}, "sites": [["Hf", "4f", "1/3", "2/3", 0.6023], ["P", "2c", "1/3", "2/3", 0.25], ["N", "2a", 0, 0, 0]]}}, "values": {"formation_energy_eV_per_atom": -1.568, "energy_above_hull_meV_per_atom": 109, "cohesive_energy_eV_per_atom": 6.79, "band_gap_eV": 0.0, "states_at_fermi_level_per_eV_per_atom": 0.12, "unenhanced_sommerfeld_coefficient_mJ_per_K2_per_mol_of_atoms": 0.28, "density_g_per_cm3": 11.47, "volume_Å3_per_atom": 14.55, "magnetic_order": "none", "formation_energy_with_spin_orbit_eV_per_atom": -1.565, "band_gap_with_spin_orbit_eV": 0.0, "states_at_fermi_level_with_spin_orbit_per_eV_per_atom": 0.12, "dimensions_of_bonding": 3, "is_polar": false, "nearest_neighbours_Å": {"Hf–N": 2.29, "Hf–P": 2.61}, "neighbours": {"Hf": "3 N at 2.29 Å, 3 P at 2.61 Å and 10 Hf (3 at 3.11, 6 at 3.37 and 1 at 3.49 Å) [HfN₃P₃ octahedron, angles 80 to 95°]", "P": "6 Hf at 2.61 Å", "N": "6 Hf at 2.29 Å"}, "lowest_mixture_of_other_formulas": [{"formula": "HfN", "space_group": "P6_3/mmc", "share_of_atoms": 0.5, "formation_energy_eV_per_atom": -1.918, "structure_is_from": "OQMD"}, {"formula": "HfP", "space_group": "P6_3/mmc", "share_of_atoms": 0.5, "formation_energy_eV_per_atom": -1.437, "structure_is_from": "the Materials Project"}], "energy_above_that_mixture_meV_per_atom": 109}, "notes_on_the_results": {"notes": ["Through its 3 P and 3 N, Hf shares a face with 1 Hf, edges with 9 Hf, and corners with 9 Hf (Hf–N/P–Hf 136 to 180°).", "The HfN in the mixture lies 39 meV per atom below a measured form, which is in space group Fm-3m (COD 1539063).", "No lower state came from starting with parallel spins.", "Its electrons could fill whole bands, but these overlap the next by at least 0.77 eV."]}, "run_times": {"relaxation_and_ground_state": ["The learned potential PET-MAD, first guess at the structure, which DFT may not use (8 atoms): 13 s on 4 vCPUs (AMD EPYC).", "r²SCAN single point, 5 runs (8 atoms): from 9 s (363 k-points, light settings) to 23 s (1,125 k-points) on 4 vCPUs (Intel Xeon), summing to 76 s.", "r²SCAN relaxation (8 atoms, 484 k-points, 5 steps): 25 s on 4 vCPUs (Intel Xeon).", "r²SCAN relaxation (8 atoms, 1,125 k-points, 5 steps): 9 s on 16 vCPUs (Intel Xeon).", "r²SCAN single point with band energies (8 atoms, 576 k-points, bands at 180 k-points): 37 s on 4 vCPUs (Intel Xeon).", "r²SCAN single point with density of states (8 atoms, 243 k-points, 1,944-point k-mesh for the density of states): 19 s on 4 vCPUs (Intel Xeon).", "r²SCAN+SOC single point with density of states (8 atoms, 243 k-points, 1,944-point k-mesh for the density of states): 20 s on 16 vCPUs (Intel Xeon).", "Together these used 19 vCPU-minutes."]}}